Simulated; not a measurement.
{"series": "Selective deposition: Mo(NtBu)₂(NMe₂)₂ [bis(tert-butylimido)bis(dimethylamido)molybdenum], with no inhibitor, on two surfaces. The first is bare Mo(110), and the second is each member in turn", "what_changes": "the second surface", "about": "These values are gathered from the members' own records, and the series may have further members that aren't given here. A pair of members is compared in the methods that have both. The methods disagree on it if two put it in opposite orders, each by more than any stated margin, and it's otherwise too close to tell if one is within that margin. Signs are counted likewise. A percentage is null where the mean size is within the margin. Agreement between methods doesn't show that they're right.", "quantities": [{"quantity": "log₁₀ of the precursor's uptake on the first surface over that on the second, at 250 °C", "methods_and_checks": ["Plane-wave PAW DFT, on periodic slabs. Learned potentials quenched any glass and proposed the poses and paths, and r²SCAN+rVV10 refined the lowest, so it gives the structures, bond lengths and charges. The other functionals' energies are single points on those structures, with hybrids only where the slab has a gap. A lower pose or path may exist, and only a few sorts of first reaction were searched. Rates are by transition-state theory, with the precursor at 10 Pa, and some vibrations only estimated. They can't exceed the collisions, so methods that reach that limit agree whatever their barriers. The precursor's uptake is how often an empty site gains it for at least a second. Where the bound molecule stays that long, every collision is assumed to count, less any that a calculated saddle before that state turns back. Otherwise it's the collisions times the chance of its likeliest reaction that leaves its central atom there. It has a range where a product can fall back or carry that atom off, or where the whole molecule, if it ignored its neighbours, would fill most sites but leaves within a second, as the further step that uses that state up takes a second or no time. Where r²SCAN+rVV10 has a by-product leave within that second, its calculated exit is the further step, and gives no range. A method that gives a member such a range has no value for it, so the tallies leave it out, and can overstate the agreement. An H that splits off on a metal is assumed not to return. rev-vdW-DF2 and optB88-vdW are close kin, so their agreement shows little. A star marks what is bound to the surface, and ·H a molecule or ligand that has taken up a hydrogen. This method's transition states missed our check against measurements: r²SCAN+rVV10 put 18 of 19, mostly of small molecules on silicon and metals, lower against the gas than experiments do, and was off by 0.38 eV on average (76% of their mean size, or 3.7 decades in a rate at 250 °C), and rev-vdW-DF2 by 0.30 eV (59%). A second check judged r²SCAN+rVV10's mean errors by pass marks that we fixed beforehand. Its measurements are mostly of small molecules, and its desorptions mostly of weakly bound ones, near 200 K. The 55 free-energy barriers to desorption from metals were 22% off, mostly too high, which passes, but is no better than guessing one value for all (rev-vdW-DF2 was 30% off, mostly too low, and misses). Without Au and Ag r²SCAN+rVV10's error is 32%, which would miss. The 31 on bare oxides and graphite were 18% off, which passes (rev-vdW-DF2 was 29% off, and misses). The 20 prefactors of desorption were 1.5 decades off, mostly too high, which only just passes, but is no better than guessing one value for all. The 16 free-energy barriers to a first reaction on metals were 26% off, mostly too low, which misses (rev-vdW-DF2 was 26% off, mostly too low, and misses). The 14 free-energy barriers to a layer's decomposition on metals were 51% off, mostly too high, which misses, and is no better than guessing one value for all (rev-vdW-DF2 was 50% off, and misses). The worst was four times too high, in a perfect layer that left its fragments no free site, and 3 more layers gave no value. The 10 chances that a precursor reacts at a collision were 4.2 decades off, too high in 8, which misses, and is no better than guessing one value for all (rev-vdW-DF2 was 4.0 decades off, too high in 8, and misses). About half of those references are our estimates from the dose that saturates a face, whereas the calculation is for its best site. The 12 chances that H₂ or CH₄ reacts at a collision with a metal were 1.6 decades off, too high in 12, which passes (rev-vdW-DF2 was 1.0 decades off, too high in 10, and passes). The 43 full layers' densities were 27% off, which misses. On metals the outcome was right for 42 of 43 molecules that react on heating, and 18 of 27 that leave whole, which misses. Another 5 of its slowest cases hadn't ended. No rate was checked for a precursor of Mo, Ru or Hf, on a native oxide, or for any precursor on a layer. Such calculations failed our test of whether they predict a measured selectivity. A kinetic rule, which we fixed beforehand, turned their energies into a call of growth on one surface, on the other, or with no selectivity. It was right for 22 of 50 published cases (44%), where always saying “no selectivity” is right for 25. Of the 25 selective cases it got 6 and had 3 backwards, and it called 9 of the other 25 selective. Where all the functionals agreed it was right for 19 of 38. On 24 further cases it got 11, as does that same guess. This tests the slabs, the energies and that rule together, and says nothing of any one energy's accuracy. The simpler comparisons of rates that are given here weren't tested themselves, and neither they nor the methods' agreement should be read as a forecast of whether or where a film grows. Each surface is one small, ideal patch, which is taken to stay as it is. A rate is that of the most reactive site that was found, however scarce, so a face with few such sites can seem as reactive as one with many. Steps, grain boundaries, dirt, later reactions, the precursor's decomposition in the gas and the growth of nuclei are left out, so a ratio of first steps' rates isn't a film's selectivity."], "members": [{"member": "AlN(0001), with NH₂ on three in four of the top Al atoms and NH₃ on the rest", "note": "By r²SCAN+rVV10, on Mo(110) the precursor binds by 5.3 eV and stays, and is assumed to be taken up at every collision, which is an upper limit, as any barrier on its way in is left out. On AlN the precursor is taken up by reacting (N–H* + Mo(NtBu)₂(NMe₂)₂ → N–Mo(NtBu)₂(NMe₂)* + HNMe₂), at about 10^-9 s⁻¹. On AlN that reaction may have an easier way than the one that is given, so the rate may be too low. Its calculated uptake is at least tenfold faster on Mo(110) by all 3 methods. Its binding on AlN has these doubts. The bound molecule comes within 2.5 Å of its periodic image, so its energy includes that contact. Its reaction on AlN has these doubts. Another proposed path, which might be lower, came to nothing in DFT.", "r²SCAN+rVV10": 13.1, "rev-vdW-DF2": 15.3, "optB88-vdW": 11.2}, {"member": "amorphous HfO₂ with 6.7 OH per nm²", "note": "By r²SCAN+rVV10, on Mo(110) the precursor binds by 5.3 eV and stays, and is assumed to be taken up at every collision, which is an upper limit, as any barrier on its way in is left out. On HfO₂ the precursor is taken up by reacting (O–H* + Mo(NtBu)₂(NMe₂)₂ → O–Mo(NtBu)₂(NMe₂)* + HNMe₂), at about 10^4 s⁻¹. Its calculated uptake is within tenfold on the two by all 3 methods. It's over 1 s⁻¹ on both by all 3 methods. Its binding on HfO₂ has these doubts. D3's coefficients for Mo switch near these structures, by a step of about 0.13 eV for each such atom, so HSE06-D3(BJ)'s values are less sure.", "r²SCAN+rVV10": 0.0, "rev-vdW-DF2": 0.7, "optB88-vdW": 0.0}, {"member": "amorphous SiO₂ with 4.1 OH per nm²", "note": "By r²SCAN+rVV10, on Mo(110) the precursor binds by 5.3 eV and stays, and is assumed to be taken up at every collision, which is an upper limit, as any barrier on its way in is left out. On SiO₂ the precursor is taken up by reacting (O–H* + Mo(NtBu)₂(NMe₂)₂ → O–Mo(NtBu)₂(NMe₂)* + HNMe₂), at about 10^4 s⁻¹. On SiO₂ DFT didn't search for a barrier on the way to that path's start, so the rate may be too high. Its calculated uptake is within tenfold on the two by all 3 methods. It's over 1 s⁻¹ on both by all 3 methods.", "r²SCAN+rVV10": 0.0, "rev-vdW-DF2": 0.0, "optB88-vdW": 0.0}, {"member": "amorphous Si₃N₄ with 4.3 NH₂ and 4.3 NH per nm²", "note": "By r²SCAN+rVV10, on Mo(110) the precursor binds by 5.3 eV and stays, and is assumed to be taken up at every collision, which is an upper limit, as any barrier on its way in is left out. On Si₃N₄ the precursor is taken up by reacting (N–H* + Mo(NtBu)₂(NMe₂)₂ → N–Mo(NtBu)₂(NMe₂)* + HNMe₂), at about 10^-1 s⁻¹. Its calculated uptake is at least tenfold faster on Mo(110) by all 3 methods. It's over 1 s⁻¹ on both by optB88-vdW.", "r²SCAN+rVV10": 5.5, "rev-vdW-DF2": 7.3, "optB88-vdW": 4.0}, {"member": "amorphous Ta₂O₅ with 4.7 OH per nm²", "note": "By r²SCAN+rVV10, on Mo(110) the precursor binds by 5.3 eV and stays, and is assumed to be taken up at every collision, which is an upper limit, as any barrier on its way in is left out. On Ta₂O₅ the precursor is taken up by reacting (O–H* + Mo(NtBu)₂(NMe₂)₂ → O–Mo(NtBu)₂(NMe₂)* + HNMe₂), at about 10^4 s⁻¹. On Ta₂O₅ DFT didn't search for a barrier on the way to that path's start, so the rate may be too high. Its calculated uptake is within tenfold on the two by all 3 methods. It's over 1 s⁻¹ on both by all 3 methods. Its binding on Ta₂O₅ has these doubts. The bound molecule comes within 2.8 Å of its periodic image, so its energy includes that contact. The search for poses also met a reacted state (Mo(NtBu)₂(NMe₂)₂ → MoC₁₂H₃₀N₄(H)*, with what it took from the face in brackets) at about -2.5 eV in r²SCAN+rVV10, below the bound molecule and every product on the surface that is given. No path to it is given, so the molecule may be held more firmly than these values and rates suggest.", "r²SCAN+rVV10": 0.0, "rev-vdW-DF2": 0.0, "optB88-vdW": 0.0}, {"member": "amorphous TiO₂ with 4.1 OH per nm²", "note": "By r²SCAN+rVV10, on Mo(110) the precursor binds by 5.3 eV and stays, and is assumed to be taken up at every collision, which is an upper limit, as any barrier on its way in is left out. On TiO₂ the precursor is taken up by reacting (O–H* + Mo(NtBu)₂(NMe₂)₂ → O–Mo(NtBu)₂(NMe₂)* + HNMe₂), at about 10^4 s⁻¹. Its calculated uptake is within tenfold on the two by all 3 methods. It's over 1 s⁻¹ on both by all 3 methods. Its binding on TiO₂ has these doubts. D3's coefficients for Mo switch near these structures, by a step of about 0.13 eV for each such atom, so HSE06-D3(BJ)'s values are less sure. Its reaction on TiO₂ has these doubts. Another proposed path, which might be lower, came to nothing in DFT.", "r²SCAN+rVV10": 0.0, "rev-vdW-DF2": 0.7, "optB88-vdW": 0.0}, {"member": "hydroxylated monoclinic ZrO₂(-111), with 4.5 bridging OH per nm²", "note": "By r²SCAN+rVV10, on Mo(110) the precursor binds by 5.3 eV and stays, and is assumed to be taken up at every collision, which is an upper limit, as any barrier on its way in is left out. On ZrO₂ the precursor is taken up by reacting (O–H* + Mo(NtBu)₂(NMe₂)₂ → O–Mo(NtBu)₂(NMe₂)* + HNMe₂), at about 10^4 s⁻¹. Its calculated uptake is within tenfold on the two by r²SCAN+rVV10 and optB88-vdW, but left undecided between the two by rev-vdW-DF2. It's over 1 s⁻¹ on both by all 3 methods. Its binding on ZrO₂ has these doubts. The face has rearranged under the bound molecule, in that 1 of its Zr–O bonds parted. The binding includes that, and no barrier to it was searched for. Its reaction on ZrO₂ has these doubts. A path with a saddle 0.46 eV lower was passed over, for its poorer product or its other stages.", "r²SCAN+rVV10": 0.0, "optB88-vdW": 0.0}, {"member": "methylated amorphous SiO₂ (a model of SiOCH), with 2.8 Si–CH₃ and 1.4 OH per nm²", "note": "By r²SCAN+rVV10, on Mo(110) the precursor binds by 5.3 eV and stays, and is assumed to be taken up at every collision, which is an upper limit, as any barrier on its way in is left out. On SiOCH the precursor is taken up by reacting (O–H* + Mo(NtBu)₂(NMe₂)₂ → O–Mo(NtBu)₂(NMe₂)* + HNMe₂), at about 10^4 s⁻¹. Its calculated uptake is within tenfold on the two by all 3 methods. It's over 1 s⁻¹ on both by all 3 methods.", "r²SCAN+rVV10": 0.2, "rev-vdW-DF2": 0.7, "optB88-vdW": 0.0}, {"member": "β-Si₃N₄(0001) with 6.0 OH and 6.0 NH per nm²", "note": "By r²SCAN+rVV10, on Mo(110) the precursor binds by 5.3 eV and stays, and is assumed to be taken up at every collision, which is an upper limit, as any barrier on its way in is left out. On hydroxylated Si₃N₄ the precursor is taken up by reacting (O–H* + Mo(NtBu)₂(NMe₂)₂ → O–Mo(NtBu)₂(NMe₂)* + HNMe₂), at about 10^4 s⁻¹. Its calculated uptake is within tenfold on the two by all 3 methods. It's over 1 s⁻¹ on both by all 3 methods. Its reaction on hydroxylated Si₃N₄ has these doubts. Another proposed path, which might be lower, came to nothing in DFT. Its saddle is very loose, or another motion's.", "r²SCAN+rVV10": 0.3, "rev-vdW-DF2": 0.9, "optB88-vdW": 0.0}], "agreement": {"margin": 1.0, "all methods": {"on_each_member's_sign": {"agree": 2, "disagree": 0, "too_close_to_tell": 7}, "on_each_pair's_order": {"agree": 15, "disagree": 0, "too_close_to_tell": 21}}, "optB88-vdW against r²SCAN+rVV10": {"on_each_member's_sign": {"agree": 2, "disagree": 0, "too_close_to_tell": 7}, "on_each_pair's_order": {"agree": 15, "disagree": 0, "too_close_to_tell": 21}, "mean_difference": -0.433, "mean_absolute_difference_as_percent_of_the_mean_size": 20.4, "mean_absolute_difference_in_changes_between_members_as_percent_of_their_mean_size": 18.5}, "rev-vdW-DF2 against r²SCAN+rVV10": {"on_each_member's_sign": {"agree": 2, "disagree": 0, "too_close_to_tell": 6}, "on_each_pair's_order": {"agree": 13, "disagree": 0, "too_close_to_tell": 15}, "mean_difference": 0.813, "mean_absolute_difference_as_percent_of_the_mean_size": 34.0, "mean_absolute_difference_in_changes_between_members_as_percent_of_their_mean_size": 20.9}}}, {"quantity": "the precursor's binding energy on the first clean surface less that on the second, in eV, which is negative where the first binds it more strongly", "methods_and_checks": ["Plane-wave PAW DFT, on periodic slabs. Learned potentials quenched any glass and proposed the poses and paths, and r²SCAN+rVV10 refined the lowest, so it gives the structures, bond lengths and charges. The other functionals' energies are single points on those structures, with hybrids only where the slab has a gap. A lower pose or path may exist, and only a few sorts of first reaction were searched. This method's transition states missed our check against measurements: r²SCAN+rVV10 put 18 of 19, mostly of small molecules on silicon and metals, lower against the gas than experiments do, and was off by 0.38 eV on average (76% of their mean size, or 3.7 decades in a rate at 250 °C), and rev-vdW-DF2 by 0.30 eV (59%). A second check judged r²SCAN+rVV10's mean errors by pass marks that we fixed beforehand. Its measurements are mostly of small molecules, and its desorptions mostly of weakly bound ones, near 200 K. The 55 free-energy barriers to desorption from metals were 22% off, mostly too high, which passes, but is no better than guessing one value for all (rev-vdW-DF2 was 30% off, mostly too low, and misses). Without Au and Ag r²SCAN+rVV10's error is 32%, which would miss. The 31 on bare oxides and graphite were 18% off, which passes (rev-vdW-DF2 was 29% off, and misses). The 20 prefactors of desorption were 1.5 decades off, mostly too high, which only just passes, but is no better than guessing one value for all. The 16 free-energy barriers to a first reaction on metals were 26% off, mostly too low, which misses (rev-vdW-DF2 was 26% off, mostly too low, and misses). The 14 free-energy barriers to a layer's decomposition on metals were 51% off, mostly too high, which misses, and is no better than guessing one value for all (rev-vdW-DF2 was 50% off, and misses). The worst was four times too high, in a perfect layer that left its fragments no free site, and 3 more layers gave no value. The 10 chances that a precursor reacts at a collision were 4.2 decades off, too high in 8, which misses, and is no better than guessing one value for all (rev-vdW-DF2 was 4.0 decades off, too high in 8, and misses). About half of those references are our estimates from the dose that saturates a face, whereas the calculation is for its best site. The 12 chances that H₂ or CH₄ reacts at a collision with a metal were 1.6 decades off, too high in 12, which passes (rev-vdW-DF2 was 1.0 decades off, too high in 10, and passes). The 43 full layers' densities were 27% off, which misses. On metals the outcome was right for 42 of 43 molecules that react on heating, and 18 of 27 that leave whole, which misses. Another 5 of its slowest cases hadn't ended. No rate was checked for a precursor of Mo, Ru or Hf, on a native oxide, or for any precursor on a layer. These are calculated steps on ideal slabs, and no forecast of whether or where a film grows, even where the methods agree. A rule that we built on such steps called 22 of 50 published cases of selective deposition rightly (44%), where always saying “no selectivity” gets 25."], "members": [{"member": "AlN(0001), with NH₂ on three in four of the top Al atoms and NH₃ on the rest", "note": "Its binding on AlN has these doubts. The bound molecule comes within 2.5 Å of its periodic image, so its energy includes that contact.", "r²SCAN+rVV10": -4.33, "rev-vdW-DF2": -3.8, "optB88-vdW": -3.37}, {"member": "amorphous HfO₂ with 6.7 OH per nm²", "note": "Its binding on HfO₂ has these doubts. D3's coefficients for Mo switch near these structures, by a step of about 0.13 eV for each such atom, so HSE06-D3(BJ)'s values are less sure.", "r²SCAN+rVV10": -3.6, "rev-vdW-DF2": -3.43, "optB88-vdW": -2.96}, {"member": "amorphous SiO₂ with 4.1 OH per nm²", "r²SCAN+rVV10": -3.94, "rev-vdW-DF2": -3.42, "optB88-vdW": -3.05}, {"member": "amorphous Si₃N₄ with 4.3 NH₂ and 4.3 NH per nm²", "r²SCAN+rVV10": -4.19, "rev-vdW-DF2": -3.74, "optB88-vdW": -3.35}, {"member": "amorphous Ta₂O₅ with 4.7 OH per nm²", "note": "Its binding on Ta₂O₅ has these doubts. The bound molecule comes within 2.8 Å of its periodic image, so its energy includes that contact. The search for poses also met a reacted state (Mo(NtBu)₂(NMe₂)₂ → MoC₁₂H₃₀N₄(H)*, with what it took from the face in brackets) at about -2.5 eV in r²SCAN+rVV10, below the bound molecule and every product on the surface that is given. No path to it is given, so the molecule may be held more firmly than these values and rates suggest.", "r²SCAN+rVV10": -3.38, "rev-vdW-DF2": -3.06, "optB88-vdW": -2.56}, {"member": "amorphous TiO₂ with 4.1 OH per nm²", "note": "Its binding on TiO₂ has these doubts. D3's coefficients for Mo switch near these structures, by a step of about 0.13 eV for each such atom, so HSE06-D3(BJ)'s values are less sure.", "r²SCAN+rVV10": -3.43, "rev-vdW-DF2": -3.25, "optB88-vdW": -2.83}, {"member": "hydroxylated monoclinic ZrO₂(-111), with 4.5 bridging OH per nm²", "note": "Its binding on ZrO₂ has these doubts. The face has rearranged under the bound molecule, in that 1 of its Zr–O bonds parted. The binding includes that, and no barrier to it was searched for.", "r²SCAN+rVV10": -3.07, "rev-vdW-DF2": -2.99, "optB88-vdW": -2.55}, {"member": "methylated amorphous SiO₂ (a model of SiOCH), with 2.8 Si–CH₃ and 1.4 OH per nm²", "r²SCAN+rVV10": -4.23, "rev-vdW-DF2": -3.7, "optB88-vdW": -3.32}, {"member": "β-Si₃N₄(0001) with 6.0 OH and 6.0 NH per nm²", "r²SCAN+rVV10": -4.19, "rev-vdW-DF2": -3.68, "optB88-vdW": -3.34}], "agreement": {"margin": 0.05, "all methods": {"on_each_member's_sign": {"agree": 9, "disagree": 0}, "on_each_pair's_order": {"agree": 27, "disagree": 0, "too_close_to_tell": 9}}, "rev-vdW-DF2 against r²SCAN+rVV10": {"on_each_member's_sign": {"agree": 9, "disagree": 0}, "on_each_pair's_order": {"agree": 31, "disagree": 0, "too_close_to_tell": 5}, "mean_difference": 0.366, "mean_absolute_difference_as_percent_of_the_mean_size": 9.6, "mean_absolute_difference_in_changes_between_members_as_percent_of_their_mean_size": 38.7}, "optB88-vdW against r²SCAN+rVV10": {"on_each_member's_sign": {"agree": 9, "disagree": 0}, "on_each_pair's_order": {"agree": 28, "disagree": 0, "too_close_to_tell": 8}, "mean_difference": 0.781, "mean_absolute_difference_as_percent_of_the_mean_size": 20.5, "mean_absolute_difference_in_changes_between_members_as_percent_of_their_mean_size": 33.2}}}]}